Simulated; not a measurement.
{"molecule": "Sn(OMe)2", "what": "The cross section and rate for the ionisation of dimethoxotin by electrons, with its polarisability, in the gas", "formula": "C2H6O2Sn", "ligands": {"OMe": "methoxo"}, "about": "Each species is calculated as one molecule in vacuum, in its lowest form found. Molecules are chosen to fill series, and some have never been made.", "series": ["The ions of M(OMe)2, in the gas", "The ions of Sn(OMe)X, in the gas", "The ions of SnX2, in the gas", "The ions of SnHₙ(OMe)2, in the gas", "The ions of SnH₂₋ₙ(OMe)ₙ, in the gas", "The ions of SnMeₙ(OMe)2, in the gas", "The ions of SnMe₂₋ₙ(OMe)ₙ, in the gas", "The ions of SnCl₂₋ₙ(OMe)ₙ, in the gas", "The ions of Sn(OMe)ₙ, in the gas"], "method": {"structure": "The lowest form found of the neutral, a singlet, from starts that the learned potential OrbMol-v2 proposed. It was relaxed in ωB97X-D3(BJ), in PySCF.", "cross_section": "The binary-encounter-Bethe (BEB) model of Kim and Rudd (Phys. Rev. A 50, 3954), a formula with no fitted constant, on the binding and kinetic energies of Hartree–Fock orbitals from PySCF 2.15.1. Those are in def2-TZVP. The level with the largest share (83%) of the orbital that ωB97X-D3(BJ)'s ion lacks is moved to ωB97M-V's vertical ionisation energy, as is any that lies above that, and the others keep Hartree–Fock's energies, which are often too deep. The rates depend strongly on those levels, so they're rougher than the peak. It's the total over all the ions that a collision gives, but leaves out excitation followed by autoionisation. Orbitals of like energies are listed together. Atoms beyond Ne have that basis uncontracted, and SBKJC core potentials, after Huo and Kim (Chem. Phys. Lett. 319, 576). Ionisation from those cores is left out.", "on_G₀W₀'s_levels": "The same sum, on ωB97X-D3(BJ)'s orbitals in that basis, with their binding energies from PySCF's G₀W₀ (density-fitted, by analytic continuation), and with no level moved. Each estimates a band of the photoelectron spectrum, without spin–orbit coupling, though beyond about 20 eV a real band often breaks up into satellites. Levels that DFT puts deeper than 40 eV only keep DFT's energies, and are marked so. A level's make-up is Löwdin's, in the free atoms' orbitals.", "dipole_and_polarisability": "ωB97M-V without its VV10 term, in PySCF, with all electrons in x2c-TZVPPall and diffuse functions. The polarisability is the electronic part alone, from the dipole in small static fields."}, "checks_against_measurements": ["On 13 measured peak cross sections of main-group molecules (etchants, CO2 and halides of Si, Ga, Ge and Sn), BEB on Hartree–Fock's levels is off by a mean of 1.54 Å² (20.6%), and it misses the limits that were set beforehand (20% in values, 50% in their differences, and 85% of those with the right sign). Its mean signed error is -9.8%, and its largest is 3.71 Å². Its differences between related molecules are 38% off, and 10 of the 11 that are clearly not zero have the right sign. On those 13, BEB on G₀W₀'s levels is off by 22.7%, and misses the limits too. On 7 more (alcohols, oxides of nitrogen and C2H2), which are too few to judge, the two are off by 12.5% and 20.6%, or 16.1% and 19.5% with a rough value for SiMe4.", "The rates, and the cross sections away from the peak, aren't checked.", "On 240 measured photoelectron bands up to 20 eV, of 50 small closed-shell molecules with no metal (matched in order), G₀W₀ is off by a mean of 0.24 eV (1.6%) and at most 1.0 eV, which passes the limit of 3% that was set beforehand. On 58 measured first bands of closed shells, many with heavy atoms, G₀W₀ is off by a mean of 0.15 eV (1.3%) and at most 0.5 eV, which passes the limit of 3% that was set beforehand. Radicals' aren't checked.", "On 16 measured polarisabilities (of hydrides, halides, three metallocenes and OsO4), ωB97M-V is off by a mean of 0.31 Å³ (3.6%), which passes the limit of 6% that was set beforehand, as do its trends. It had no case like this one, so this counts as unchecked."], "vertical_ionisation_energy_eV": {"ωB97M-V": 9.41, "PBE0-D3(BJ)": 9.18, "r²SCAN-D4": 9.0, "B2GP-PLYP-D3(BJ)": 9.48, "CCSD(T)": 9.5}, "Hartree–Fock_orbitals_[binding_eV,kinetic_eV,electrons]": [[9.9, 26.0, 2, "moved to the ionisation energy"], [11.3, 53.0, 2], [11.7, 49.6, 4], [13.1, 41.7, 2], [15.4, 44.1, 2], [15.9, 44.3, 2], [16.1, 33.2, 2], [16.7, 33.7, 4], [18.1, 35.9, 2], [24.4, 41.3, 4], [35.3, 69.0, 4], [306.3, 436.0, 4], [558.5, 794.5, 4]], "BEB_cross_section_Å²": {"10 eV": 0.101, "12 eV": 0.546, "15 eV": 1.77, "20 eV": 4.3, "30 eV": 8.2, "50 eV": 11.5, "70 eV": 12.3, "100 eV": 12.1, "200 eV": 9.76, "500 eV": 5.8, "1000 eV": 3.53}, "its_peak": {"eV": 78, "Å²": 12.4}, "BEB_rate_coefficient_for_Maxwellian_electrons_m³_per_s": {"kT = 2 eV": {"value": 3.1e-16, "with_the_methods'_highest_and_lowest_ionisation_energies": [3e-16, 3.7e-16]}, "kT = 3 eV": {"value": 2.5e-15, "with_the_methods'_highest_and_lowest_ionisation_energies": [2.4e-15, 2.7e-15]}, "kT = 5 eV": {"value": 1.6e-14, "with_the_methods'_highest_and_lowest_ionisation_energies": [1.6e-14, 1.7e-14]}, "kT = 10 eV": {"value": 8.3e-14, "with_the_methods'_highest_and_lowest_ionisation_energies": [8.2e-14, 8.6e-14]}}, "on_G₀W₀'s_levels": {"G₀W₀_levels_[binding_eV,kinetic_eV,electrons,make-up]": [[9.6, 35.7, 2, "41% O 2p, 28% Sn 5s"], [9.9, 56.3, 2, "77% O 2p"], [10.4, 54.2, 2, "68% O 2p"], [10.6, 47.7, 2, "63% O 2p"], [12.1, 40.9, 2, "38% O 2p, 22% Sn 5s"], [14.3, 42.1, 2, "40% C 2p, 34% O 2p"], [14.7, 44.0, 2, "46% O 2p, 29% C 2p"], [14.9, 31.9, 2, "50% C 2p, 25% H 1s"], [15.4, 32.8, 4, "46% C 2p, 25% O 2p"], [16.6, 34.9, 2, "40% O 2p, 23% Sn 5s"], [21.7, 42.9, 4, "36% C 2s, 32% H 1s"], [29.8, 69.0, 4, "65% O 2s"], [280.3, 435.6, 4, "99% C 1s", "DFT's"], [522.2, 793.9, 4, "100% O 1s", "DFT's"]], "BEB_cross_section_Å²": {"10 eV": 0.0597, "12 eV": 0.799, "15 eV": 2.25, "20 eV": 5.32, "30 eV": 9.63, "50 eV": 13.2, "70 eV": 14.0, "100 eV": 13.6, "200 eV": 10.9, "500 eV": 6.44, "1000 eV": 3.91}, "its_peak": {"eV": 75, "Å²": 14.0}, "BEB_rate_coefficient_for_Maxwellian_electrons_m³_per_s": {"kT = 2 eV": 4e-16, "kT = 3 eV": 3.1e-15, "kT = 5 eV": 2e-14, "kT = 10 eV": 9.9e-14}, "agreement": "Its first level, at 9.59 eV, is 2% above ωB97M-V's vertical ionisation energy without its spin–orbit shift. Its peak is 13% above that on Hartree–Fock's levels, and its rate at kT = 3 eV is 27% above theirs."}, "in_ωB97M-V": {"dipole_moment_D": 1.83, "mean_polarisability_Å³": 11.3}, "atoms_in_ωB97X-D3(BJ)_Å": "Sn 0.000 0.000 0.000; C 1.266 2.728 -0.405; O 0.538 1.635 -0.933; H 1.537 2.575 0.644; H 0.666 3.640 -0.485; H 2.183 2.870 -0.988; C 0.750 -0.316 2.881; O 0.803 0.508 1.739; H 0.220 -1.265 2.702; H 1.764 -0.560 3.217; H 0.235 0.203 3.697", "run_times": ["ωB97X-D3(BJ) relaxations of a neutral species, with its vibrations, and its single points in four functionals and with spin–orbit coupling, and its ions at that structure, its Hartree–Fock orbitals and its dipole in small fields, in PySCF (11 atoms): 466 s on 8 vCPUs (Intel Xeon).", "ωB97X-D3(BJ) single points of a neutral and its cation, with the neutral's Hartree–Fock orbitals and G0W0 levels, in PySCF (11 atoms): 55 s on 4 vCPUs (AMD EPYC)."]}